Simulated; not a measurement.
{"formula": "Ta2Rh3Pd3", "space_group": "Pmmm", "property": "Bader charges", "method": {"name": "r²SCAN, with Bader's analysis of the density", "program": "our DFT code", "known_error": "In our tests on over 100 crystals, our DFT code's and VASP's mean charges of an element differed by 0.01 e in the median, and by about 0.3 e at most, in perchlorates, where our DFT code's match a calculation with all the electrons."}, "notes": ["A Bader charge is not an oxidation state: in a salt it's usually smaller, and in an alloy it also counts how the atoms share the space.", "Our own script averages the atoms' charges, and gives any maximum of the density on a bond between two like atoms of a non-metal or metalloid to those atoms.", "Electrons between the atoms, as in an electride, count as an atom's unless the density has a maximum there.", "The values leave out spin–orbit coupling."], "structure": {"cell": {"a": 3.907, "b": 3.968, "c": 7.635}, "sites": [["Ta", "2q", 0, 0, 0.2442], ["Rh", "1b", 0.5, 0, 0], ["Rh", "1d", 0.5, 0, 0.5], ["Rh", "1e", 0, 0.5, 0], ["Pd", "1g", 0, 0.5, 0.5], ["Pd", "2t", 0.5, 0.5, 0.249]], "relaxed_in": "r²SCAN", "starting_structure": "a calculated one from the Alexandria database"}, "values": {"mean_charges_e": {"Ta": 1.59, "Rh": -0.56, "Pd": -0.5}, "mean_basin_volumes_Å3": {"Ta": 12.7, "Rh": 15.7, "Pd": 15.4}}, "ground_state": {"method": "r²SCAN", "program": "our DFT code", "energy_above_hull_meV_per_atom": 23, "magnetic_order": "none"}, "run_times": {"this_property": ["Our DFT code, r²SCAN single point with Bader charges (8 atoms, 800 k-points): 37 s on 4 vCPUs (AMD EPYC)."]}}